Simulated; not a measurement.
{"formula": "Pd3Si", "space_group": "C2/m", "property": "relaxed structure and formation energy", "method": {"name": "r²SCAN", "program": "dft", "known_error": "On alloys and other crystals with few anions or none in our tests, it missed measured formation enthalpies by 0.05 eV per atom and volumes by 1.5% on average. Its competing phases and elements may have used any of our builds. Put on one zero, their energies agreed within 0.13 meV per atom in nine of ten, but about one magnetic run in fifty ended in another state."}, "notes": ["A learned potential took the relaxation's first steps, and DFT finished it. No distortion of lower symmetry was looked for, except any that an order of spins or orbitals brings, so the crystal may be unstable against one.", "The hull is built from a list of measured and predicted phases of these elements, in the same method. Most of those were relaxed by a learned potential and then loosely by DFT, which in a few left the potential's cell as it was.", "In our tests the cohesive energies of 22 transition metals missed by 0.4 eV per atom on average, and a compound carries its elements' errors in proportion.", "The states at the Fermi level are averaged over about 0.1 eV.", "A label such as Pd1 counts that element's sites, in the structure's order.", "The formation energy is relative to fcc Pd (ferromagnetic in r²SCAN, unlike the real metal; the moments lower that metal by about 10 meV per Pd atom) and diamond Si."], "values": {"formation_energy_eV_per_atom": -0.536, "energy_above_hull_meV_per_atom": 72, "cohesive_energy_eV_per_atom": 4.78, "band_gap_eV": 0.0, "states_at_fermi_level_per_eV_per_atom": 0.15, "unenhanced_sommerfeld_coefficient_mJ_per_K2_per_mol_of_atoms": 0.35, "density_g_per_cm3": 9.98, "volume_Å3_per_atom": 14.45, "magnetic_order": "none", "dimensions_of_bonding": 3, "is_polar": false, "nearest_neighbours_Å": {"Pd–Si": 2.33}, "neighbours": {"Pd1": "2 Si at 2.40 Å (107° apart) and 9 Pd at 2.78 to 2.85 Å", "Pd2": "4 Si (2 at 2.44 and 2 at 3.05 Å, the nearest two 89° apart) and 8 Pd (4 at 2.78, 2 at 2.79 and 2 at 2.81 Å)", "Pd3": "2 Si at 2.33 and 2.49 Å (107° apart) and 9 Pd at 2.78 to 2.89 Å", "Si": "12 Pd (6 at 2.33 to 2.49 and 6 at 3.05 to 3.21 Å)"}, "shortest_distances_of_other_pairs_Å": {"Si–Si": 3.43}, "lowest_mixture_of_other_formulas": [{"formula": "Pd9Si2", "space_group": "Pnma", "share_of_atoms": 0.55, "formation_energy_eV_per_atom": -0.451, "structure_is_from": "the Materials Project"}, {"formula": "Pd2Si", "space_group": "P-62m", "share_of_atoms": 0.45, "formation_energy_eV_per_atom": -0.683, "structure_is_from": "the Materials Project"}], "energy_above_that_mixture_meV_per_atom": 20}, "measured": ["Measured on Pd3Si (Fe3C type, Pnma): density 10.12 g/cm³.", "Measured on Pd3Si (Pnma): density 10.118 g/cm³ (X-ray).", "Measured on Pd3Si (Pnma): formation enthalpy -253 kJ/mol (298 K)."], "structure": {"cell": {"a": 7.687, "b": 7.742, "c": 5.401, "beta": 133.98}, "sites": [["Pd", "4g", 0, 0.1842, 0], ["Pd", "4h", 0, 0.2759, 0.5], ["Pd", "4i", 0.2867, 0, 0.6348], ["Si", "4i", 0.2787, 0, 0.0586]], "relaxed_in": "r²SCAN", "before_relaxation": {"source": "a calculated one from the Alexandria database", "space_group": "C2/m", "cell": {"a": 7.783, "b": 7.793, "c": 5.451, "beta": 134.29}, "sites": [["Pd", "4g", 0, 0.1848, 0], ["Pd", "4h", 0, 0.2734, 0.5], ["Pd", "4i", 0.2888, 0, 0.6327], ["Si", "4i", 0.2762, 0, 0.0532]]}}, "notes_on_the_results": {"notes": ["The crystal lies 72 meV per atom above another structure of this formula, one from the Materials Project in space group Pnma. That structure has a formation energy of −0.608 eV per atom and 14.5 Å³ per atom, and is listed with 16 atoms in its primitive cell. On its own mesh of k-points, that structure's gap is zero in r²SCAN. The Materials Project or the COD lists a sample in that space group.", "The relaxed crystal is itself among the listed phases, one built by analogy with a form of Pt₃Si.", "No lower state came from starting with parallel spins.", "It has no gap, as the valence and conduction bands overlap, by at least 0.58 eV."]}, "run_times": {"relaxation_and_ground_state": ["The learned potential PET-MAD, first guess at the structure, which DFT may not use (8 atoms): 13 s on 4 vCPUs (AMD EPYC).", "r²SCAN single point, 4 runs (8 atoms): from 11 s (300 k-points, light settings) to 19 s (300 k-points, spin-polarised, light settings) on 4 vCPUs (AMD EPYC), summing to 56 s.", "r²SCAN single point (8 atoms, 9×9×9 k-mesh): 11 s on 16 vCPUs (AMD EPYC).", "r²SCAN relaxation, 2 runs (8 atoms, 5 steps): 11 s (7×7×7 k-mesh) and 16 s (9×9×9 k-mesh) on 16 vCPUs (AMD EPYC).", "r²SCAN single point with band energies, 3 runs (8 atoms, 392 k-points): from 12 s (bands at 476 k-points) to 17 s (bands at 923 k-points) on 16 vCPUs (AMD EPYC), summing to 43 s.", "r²SCAN single point with band energies (8 atoms, 392 k-points, bands at 32 k-points): 19 s on 4 vCPUs (AMD EPYC).", "Together these used 27 vCPU-minutes."]}}